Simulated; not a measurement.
{"formula": "Y6Ge3Se2S", "space_group": "C2/m", "property": "relaxed structure and formation energy", "method": {"name": "r²SCAN", "program": "dft", "known_error": "On compounds other than oxides and halides in our tests, it missed measured formation enthalpies by 0.06 eV per atom and volumes by 1.6% on average. Its competing phases and elements may have used any of our builds. Put on one zero, their energies agreed within 0.13 meV per atom in nine of ten, but about one magnetic run in fifty ended in another state."}, "notes": ["A learned potential took the relaxation's first steps, and DFT finished it. No distortion of lower symmetry was looked for, except any that an order of spins or orbitals brings, so the crystal may be unstable against one.", "The hull is built from a list of measured and predicted phases of these elements, in the same method. Most of those were relaxed by a learned potential and then loosely by DFT, which in a few left the potential's cell as it was.", "In our tests the cohesive energies of 22 transition metals missed by 0.4 eV per atom on average, and a compound carries its elements' errors in proportion.", "The states at the Fermi level are averaged over about 0.1 eV.", "A label such as Y1 counts that element's sites, in the structure's order.", "The formation energy is relative to hcp Y (ferromagnetic in r²SCAN, unlike the real metal; the moments lower that metal by about 40 meV per Y atom), diamond Ge, trigonal Se and orthorhombic S₈.", "Our list of phases has no other structure of this formula, so none was compared."], "values": {"formation_energy_eV_per_atom": -1.645, "energy_above_hull_meV_per_atom": 27, "cohesive_energy_eV_per_atom": 5.34, "band_gap_eV": 0.0, "states_at_fermi_level_per_eV_per_atom": 0.14, "unenhanced_sommerfeld_coefficient_mJ_per_K2_per_mol_of_atoms": 0.34, "density_g_per_cm3": 5.29, "volume_Å3_per_atom": 24.62, "magnetic_order": "none", "dimensions_of_bonding": 3, "is_polar": false, "nearest_neighbours_Å": {"Y–Ge": 2.85, "Y–S": 2.92, "Y–Se": 2.96}, "neighbours": {"Y1": "3 Ge (1 at 2.85 and 2 at 2.86 Å) and 3 Se (2 at 2.97 and 1 at 2.98 Å)", "Y2": "3 Ge (2 at 2.85 and 1 at 2.89 Å), 1 S at 2.92 Å and 2 Se at 2.96 Å", "Y3": "3 Ge (1 at 2.86 and 2 at 2.89 Å), 2 S at 2.93 Å and 1 Se at 2.96 Å", "Ge1 and Ge2": "6 Y at 2.85 to 2.89 Å [octahedron]", "Se": "6 Y (3 at 2.96, 2 at 2.97 and 1 at 2.98 Å) [SeY₆ octahedron]", "S": "6 Y (2 at 2.92 and 4 at 2.93 Å) [SY₆ octahedron]"}, "shortest_distances_of_other_pairs_Å": {"Y–Y": 3.97}, "lowest_mixture_of_other_formulas": [{"formula": "Y2GeSe", "space_group": "I4_1/amd", "share_of_atoms": 0.667, "formation_energy_eV_per_atom": -1.643, "structure_is_by_analogy": true}, {"formula": "Y2GeS", "space_group": "I4_1/amd", "share_of_atoms": 0.333, "formation_energy_eV_per_atom": -1.729, "structure_is_from": "Alexandria"}], "energy_above_that_mixture_meV_per_atom": 27}, "structure": {"cell": {"a": 17.959, "b": 4.105, "c": 8.247, "beta": 103.57}, "sites": [["Y", "4i", 0.1632, 0, 0.0914], ["Y", "4i", 0.1673, 0, 0.5745], ["Y", "4i", 0.4965, 0, 0.7519], ["Ge", "2a", 0, 0, 0], ["Ge", "4i", 0.3328, 0, 0.6656], ["Se", "4i", 0.3338, 0, 0.1671], ["S", "2c", 0, 0, 0.5]], "relaxed_in": "r²SCAN", "before_relaxation": {"source": "a calculated one from the Alexandria database", "space_group": "C2/m", "cell": {"a": 17.963, "b": 4.112, "c": 8.251, "beta": 103.77}, "sites": [["Y", "4i", 0.1639, 0, 0.0906], ["Y", "4i", 0.1663, 0, 0.5753], ["Y", "4i", 0.4969, 0, 0.7504], ["Ge", "2a", 0, 0, 0], ["Ge", "4i", 0.3325, 0, 0.6654], ["Se", "4i", 0.3339, 0, 0.1671], ["S", "2c", 0, 0, 0.5]]}}, "notes_on_the_results": {"notes": ["Through its 3 Se, Y1 shares edges with 3 Y, and corners with 9 Y (Y–Se–Y 87 to 179°). Through its 2 Se and 1 S, Y2 shares edges with 3 Y, and corners with 9 Y (Y–S/Se–Y 88 to 180°). Through its 1 Se and 2 S, Y3 shares edges with 3 Y, and corners with 9 Y (Y–S/Se–Y 88 to 180°). That count leaves out Ge.", "No lower state came from starting with parallel spins."]}, "run_times": {"relaxation_and_ground_state": ["The learned potential PET-MAD, first guess at the structure, which DFT may not use (12 atoms): 13 s on 4 vCPUs (AMD EPYC).", "r²SCAN single point, 2 runs (12 atoms): 13 s (135 k-points, light settings) and 16 s (36 k-points, spin-polarised) on 4 vCPUs (AMD EPYC).", "r²SCAN single point, 3 runs (12 atoms): from 10 s to 13 s (both of those: 135 k-points, spin-polarised, light settings) on 16 vCPUs (AMD EPYC), summing to 36 s.", "r²SCAN relaxation (12 atoms, 135 k-points, 5 steps): 16 s on 16 vCPUs (AMD EPYC).", "r²SCAN single point with band energies (12 atoms, 160 k-points, bands at 225 k-points): 15 s on 16 vCPUs (AMD EPYC).", "Together these used 21 vCPU-minutes."]}}